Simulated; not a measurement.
{"formula": "RbLiTiTe3", "space_group": "P2_1/m", "property": "orbital make-up of the electronic states", "method": {"name": "r²SCAN+rVV10, with Löwdin's projections of the states", "program": "our DFT code", "known_error": "In our tests on 61 crystals, our DFT code and VASP agreed within 0.05 eV on a centre and 1 point on a share nine times in ten, but another choice of orbitals often changes a share by 10 to 60% of itself, and typically moves a centre by 0.1 eV, or by 0.3 for an early metal's d and 0.7 for a metal's p."}, "notes": ["Our DFT code projects the states on free atoms' orbitals, made orthogonal by Löwdin's method, and our own script averages over energy, so counts and shares are approximate.", "A shell's centre is the mean energy of the middle 80% of its filled states, over all its element's atoms, and its marks are the means around their 10% and 90% points. Its count includes its share of the bonds, so a formally empty shell has one too.", "Energies are from the valence-band top, and states are counted down to −17 eV. A shell may have gaps between its marks, so its centre is a mean and needn't be a level. Weight in a distant band can pull a mark far out, and the centre too.", "The shares of the highest filled and the lowest empty state are means over any states that are degenerate with them. Those within 0.3 eV can differ, since a flatter band nearby can outweigh that state.", "The rest of the states lies in shells that aren't named, such as most elements' outer s, or in no orbital, as between the atoms. Most metals' empty p shells aren't projected on, so their neighbours' counts and shares take in part of that weight.", "These states are calculated without spin–orbit coupling, which would split Rb 4p and Te 5p, and could mix or swap the make-up of the band edges.", "The remaining notes are on the crystal's structure and ground state.", "With spin–orbit coupling a gap in r²SCAN+rVV10 is usually too narrow, so it needn't be nearer the real one than the gap without."], "caution": "The crystal's structure or ground state is in some doubt; see the notes after the results.", "values": {"filled_shells": {"Rb 4p": {"electrons_per_atom": 6.0, "centre_eV": -11.71, "lower_mark_eV": -12.0, "upper_mark_eV": -11.2}, "Ti 3d": {"electrons_per_atom": 2.7, "centre_eV": -2.37, "lower_mark_eV": -5.3, "upper_mark_eV": -1.0}, "Te 5s": {"electrons_per_atom": 1.8, "centre_eV": -10.81, "lower_mark_eV": -11.7, "upper_mark_eV": -9.5}, "Te 5p": {"electrons_per_atom": 4.8, "centre_eV": -2.38, "lower_mark_eV": -3.9, "upper_mark_eV": -0.9}}, "shares_within_0.3_eV_of_the_valence_band_top_percent": {"Te 5p": 80, "Ti 3d": 16, "the rest": 3}, "shares_within_0.3_eV_of_the_conduction_band_bottom_percent": {"Ti 3d": 84, "Te 5p": 10, "Te 5s": 1, "the rest": 6}, "shares_of_the_highest_filled_state_percent": {"Te 5p": 81, "Ti 3d": 17, "the rest": 2}, "shares_of_the_lowest_empty_state_percent": {"Ti 3d": 86, "Te 5p": 4, "Te 5s": 1, "the rest": 9}}, "structure": {"cell": {"a": 8.87, "b": 4.115, "c": 10.745, "beta": 111.78}, "sites": [["Rb", "2e", 0.2642, 0.25, 0.2922], ["Li", "2e", 0.0718, 0.25, 0.6048], ["Ti", "2e", 0.6934, 0.25, 0.1594], ["Te", "2e", 0.1039, 0.25, 0.8643], ["Te", "2e", 0.5403, 0.25, 0.8768], ["Te", "2e", 0.7463, 0.25, 0.4254]], "relaxed_in": "r²SCAN+rVV10", "starting_structure": "a calculated one from the Alexandria database"}, "ground_state": {"method": "r²SCAN+rVV10", "program": "our DFT code", "energy_above_hull_meV_per_atom": 41, "magnetic_order": "none"}, "notes_on_the_results": {"notes": ["The highest energy at which Rb 4p holds most of the states is −11.39 eV, with no empty range between that and the next filled states.", "The remaining notes are on the crystal's structure and ground state.", "In r²SCAN+rVV10, a gap as narrow as this crystal's is often half the real one, or less.", "Spin–orbit coupling takes the ground state's density of states at the Fermi level from 0.00 to 0.04 per eV per atom."]}, "run_times": {"this_property": ["Our DFT code, r²SCAN+rVV10 single point with density of states (12 atoms, 84 k-points, 588-point k-mesh for the density of states): 2.0 min on 16 vCPUs (Intel Xeon)."]}}